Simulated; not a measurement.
{"formula": "AgSbS2", "space_group": "Fdd2", "property": "relaxed structure and formation energy", "method": {"name": "r²SCAN", "program": "dft", "known_error": "On compounds other than oxides and halides in our tests, it missed measured formation enthalpies by 0.06 eV per atom and volumes by 1.6% on average. Its competing phases and elements may have used any of our builds. Put on one zero, their energies agreed within 0.13 meV per atom in nine of ten, but about one magnetic run in fifty ended in another state."}, "notes": ["A learned potential took the relaxation's first steps, and DFT finished it. No distortion of lower symmetry was looked for, except any that an order of spins or orbitals brings, so the crystal may be unstable against one.", "The values with spin–orbit coupling rest on a further run, with no atom moved. All the others leave it out.", "The hull is built from a list of measured and predicted phases of these elements, in the same method. Most of those were relaxed by a learned potential and then loosely by DFT, which in a few left the potential's cell as it was.", "In our tests the cohesive energies of 22 transition metals missed by 0.4 eV per atom on average, and a compound carries its elements' errors in proportion.", "The formation energy is relative to fcc Ag, rhombohedral Sb and orthorhombic S₈.", "r²SCAN puts Cu's and Ag's filled d levels too high, so such a compound's gap is typically 0.6 to 1.1 eV too narrow, and can close.", "With spin–orbit coupling a gap in r²SCAN is usually too narrow, so it needn't be nearer the real one than the gap without."], "structure": {"cell": {"a": 7.879, "b": 11.148, "c": 8.077}, "sites": [["Ag", "8a", 0, 0, 0], ["Sb", "8a", 0, 0, 0.4786], ["S", "16b", 0.0207, 0.251, 0.939]], "relaxed_in": "r²SCAN", "before_relaxation": {"source": "a calculated one from the Alexandria database", "space_group": "Fdd2", "cell": {"a": 7.879, "b": 11.249, "c": 8.077}, "sites": [["Ag", "8a", 0, 0, 0], ["Sb", "8a", 0, 0, 0.4753], ["S", "16b", 0.0194, 0.2525, 0.9409]]}}, "values": {"formation_energy_eV_per_atom": -0.225, "energy_above_hull_meV_per_atom": 39, "cohesive_energy_eV_per_atom": 3.06, "band_gap_eV": 0.82, "gap_is_direct": false, "least_direct_gap_eV": 0.9, "density_g_per_cm3": 5.5, "volume_Å3_per_atom": 22.17, "magnetic_order": "none", "formation_energy_with_spin_orbit_eV_per_atom": -0.217, "band_gap_with_spin_orbit_eV": 0.69, "least_direct_gap_with_spin_orbit_eV": 0.85, "dimensions_of_bonding": 3, "is_polar": true, "nearest_neighbours_Å": {"Sb–S": 2.48, "Ag–S": 2.62}, "neighbours": {"Ag": "6 S (2 at 2.62, 2 at 2.85 and 2 at 3.09 Å) [AgS₆ octahedron, uneven bonds, angles 71 to 109°]", "Sb": "6 S (2 at 2.48, 2 at 2.80 and 2 at 3.17 Å, the nearest two 94° apart)", "S": "3 Sb (1 at 2.48, 1 at 2.80 and 1 at 3.17 Å) and 3 Ag (1 at 2.62, 1 at 2.85 and 1 at 3.09 Å)"}, "shortest_distances_of_other_pairs_Å": {"Ag–Sb": 3.87, "Ag–Ag": 3.97, "Sb–Sb": 3.97}, "lowest_mixture_of_other_formulas": [{"formula": "Ag3SbS3", "space_group": "P2_1/c", "share_of_atoms": 0.583, "formation_energy_eV_per_atom": -0.218, "structure_is_from": "the Materials Project"}, {"formula": "Sb2S3", "space_group": "Pnma", "share_of_atoms": 0.417, "formation_energy_eV_per_atom": -0.304, "structure_is_from": "the Materials Project"}], "energy_above_that_mixture_meV_per_atom": 29}, "measured": ["Measured on AgSbS2 (phase not stated): band gap 1.73 eV.", "Measured on AgSbS2 (miargyrite, monoclinic, Cc): band gap 1.72 eV (powder, diffuse reflectance spectroscopy).", "Measured on AgSbS2 (miargyrite, C2/c): density 5.25 g/cm³ (specific gravity of mineral).", "Measured on AgSbS2 (miargyrite, C2/c): density 5.25 g/cm³.", "Measured on AgSbS2 (phase not stated): formation enthalpy -103 kJ/mol (298 K, EMF).", "Measured on AgSbS2 (phase not stated): formation enthalpy -103 kJ/mol, or -0.267 eV/atom (298 K, EMF).", "Measured on AgSbS2 (C2/c): volume 23.17 Å³/atom (diffraction)."], "notes_on_the_results": {"notes": ["Through its 6 S, Ag shares edges with 4 Ag and 8 Sb, and corners with 4 Ag (Ag–S–Ag 161°) and 2 Sb. Through its 6 S, Sb shares edges with 8 Ag and 4 Sb, and corners with 2 Ag and 4 Sb (Sb–S–Sb 176°).", "The crystal lies 39 meV per atom above another structure of this formula, a measured one (COD 9002733) in space group C2/c. That structure has a formation energy of −0.264 eV per atom and 24.3 Å³ per atom, and is listed with 16 atoms in its primitive cell. On its own mesh of k-points, that structure's gap is 1.7 eV in r²SCAN.", "No moments survive from a start with parallel spins.", "The band gap is indirect, from a point near k = (0, 0, 0.87) to a point near k = (0.11, 0.02, 0.97). At their nearest, the two edges' k-points lie 0.12 Å⁻¹ apart. The least direct gap lies at a point near k = (0, 0, 0.92). Here k is in the reciprocal axes of the conventional cell."]}, "run_times": {"relaxation_and_ground_state": ["The learned potential PET-MAD, first guess at the structure, which DFT may not use (8 atoms): 13 s on 4 vCPUs (AMD EPYC).", "r²SCAN single point, 3 runs (8 atoms): from 8 s (75 k-points) to 16 s (245 k-points) on 4 vCPUs (AMD EPYC), summing to 35 s.", "r²SCAN relaxation (8 atoms, 5×5×5 k-mesh, 8 steps): 18 s on 4 vCPUs (AMD EPYC).", "r²SCAN single point with band energies, 4 runs (8 atoms, 128 k-points): from 13 s (bands at 20 k-points) to 23 s (bands at 139 k-points) on 4 vCPUs (AMD EPYC), summing to 70 s.", "r²SCAN+SOC single point with band energies, 2 runs (8 atoms, 75 k-points): 9 s (bands at 14 k-points) and 13 s (with a search for the band edges over many further k-points) on 16 vCPUs (AMD EPYC).", "Together these used 15 vCPU-minutes."]}}